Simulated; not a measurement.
{"formula": "K2PdAs2", "space_group": "Cmcm", "property": "Seebeck coefficient against doping and temperature", "of": {"carriers": "holes"}, "method": {"name": "Boltzmann equation at a constant relaxation time, on r²SCAN's bands with spin–orbit coupling and without rVV10", "program": "The DFT code and BoltzTraP2 26.3.1", "known_error": "In our tests on 18 doped crystals with gaps under 1 eV in r²SCAN, it missed 76 measured coefficients by 24 μV/K in the median, and nine in ten by under 100."}, "notes": ["BoltzTraP2 interpolated the bands from 410 k-points that symmetry leaves distinct, and misses further points near the edges by about 1 meV.", "Each mass is that of one parabolic band with as many holes and the same conductivity or Seebeck coefficient. Those are of the holes alone, and count the undoped crystal's own among them.", "While one sign of carrier conducts, the coefficient depends on how the relaxation time changes with energy, and not on its length. The second set of values has scattering in proportion to the density of states, which in doped crystals missed measurements by more, nearly always falling short, and sometimes had the wrong sign.", "The highest power factor is sought among the dopings of 10¹⁷ to 10²¹ per cm³ that give the coefficient the carriers' own sign, and leave the Fermi level within 0.5 eV of the gap.", "Doping only moves the Fermi level in the static crystal's bands, which is crude at 10²¹ per cm³. Phonon drag and polarons are left out, and whether the crystal can be so doped or so heated isn't calculated."], "caution": "Some of these results are doubtful; see the notes after them.", "values": {"net_doping_per_cm3": [1e+18, 1e+19, 1e+20, 1e+21], "seebeck_coefficient_microvolt_per_K": {"300 K": [652, 454, 254, 50], "600 K": [661, 492, 293, 82], "900 K": [140, 412, 312, 105]}, "seebeck_coefficient_with_scattering_by_density_of_states_microvolt_per_K": {"300 K": [665, 467, 272, 76], "600 K": [698, 516, 317, 98], "900 K": [361, 476, 326, 105]}, "seebeck_coefficient_by_axis_microvolt_per_K": {"a": {"300 K": [626, 428, 227, 25], "600 K": [-372, 468, 298, 172], "900 K": [-643, -553, 343, 283]}, "b": {"300 K": [605, 407, 207, 16], "600 K": [574, 454, 256, 78], "900 K": [-311, 194, 306, 152]}, "c": {"300 K": [653, 455, 256, 51], "600 K": [688, 493, 294, 82], "900 K": [527, 493, 312, 102]}}, "conductivity_over_relaxation_time_1e18_per_ohm_m_s": {"300 K": [0.031, 0.31, 3.1, 30], "600 K": [0.031, 0.3, 3.0, 28], "900 K": [0.19, 0.34, 2.8, 26]}, "conductivity_over_relaxation_time_by_axis_1e18_per_ohm_m_s": {"a": {"300 K": [0.001, 0.01, 0.1, 0.6], "600 K": [0.0022, 0.0086, 0.083, 0.73], "900 K": [0.17, 0.075, 0.11, 1.3]}, "b": {"300 K": [0.0021, 0.021, 0.19, 0.9], "600 K": [0.0015, 0.014, 0.13, 0.88], "900 K": [0.016, 0.017, 0.12, 0.97]}, "c": {"300 K": [0.091, 0.91, 9.1, 88], "600 K": [0.09, 0.88, 8.8, 83], "900 K": [0.37, 0.94, 8.3, 76]}}, "undoped_seebeck_coefficient_microvolt_per_K": {"600 K": 107, "900 K": 71}, "undoped_seebeck_coefficient_with_scattering_by_density_of_states_microvolt_per_K": {"600 K": 387, "900 K": 316}, "undoped_seebeck_coefficient_by_axis_microvolt_per_K": {"a": {"600 K": -876, "900 K": -640}, "b": {"600 K": -369, "900 K": -372}, "c": {"600 K": 748, "900 K": 522}}, "undoped_conductivity_over_relaxation_time_1e18_per_ohm_m_s": {"600 K": 0.008, "900 K": 0.18}, "undoped_conductivity_over_relaxation_time_by_axis_1e18_per_ohm_m_s": {"a": {"600 K": 0.009, "900 K": 0.2}, "b": {"600 K": 0.00067, "900 K": 0.017}, "c": {"600 K": 0.014, "900 K": 0.33}}, "undoped_carriers_of_each_sign_per_cm3": {"600 K": 1.5e+17, "900 K": 3.7e+18}, "fermi_level_below_the_valence_band_top_eV": {"300 K": [-0.14, -0.08, -0.02, 0.11], "600 K": [-0.32, -0.2, -0.08, 0.11], "900 K": [-0.4, -0.32, -0.14, 0.1]}, "conductivity_mass_in_electron_masses": {"300 K": [0.9, 0.9, 0.9, 0.95], "600 K": [0.93, 0.93, 0.94, 1.0], "900 K": [0.99, 0.99, 1.0, 1.1]}, "seebeck_mass_in_electron_masses": {"300 K": [3.4, 3.4, 3.3, 1.7], "600 K": [2.3, 2.3, 2.2, 1.4], "900 K": [1.8, 1.8, 1.8, 1.3]}, "highest_power_factor_over_relaxation_time_1e10_W_per_m_K2_s": {"300 K": 24, "600 K": 34, "900 K": 40}, "doping_at_that_power_factor_per_cm3": {"300 K": 2e+20, "600 K": 3e+20, "900 K": 4e+20}, "seebeck_coefficient_at_that_power_factor_microvolt_per_K": {"300 K": 177, "600 K": 187, "900 K": 187}, "gap_of_these_bands_eV": 0.85}, "structure": {"cell": {"a": 6.437, "b": 14.308, "c": 5.954}, "sites": [["K", "4c", 0, 0.2046, 0.25], ["K", "4c", 0, 0.5821, 0.25], ["Pd", "4a", 0, 0, 0], ["As", "8g", 0.1871, 0.8869, 0.25]], "relaxed_in": "r²SCAN+rVV10", "starting_structure": "a calculated one from the Materials Project"}, "ground_state": {"method": "r²SCAN+rVV10", "program": "dft", "energy_above_hull_meV_per_atom": 0, "magnetic_order": "none"}, "notes_on_the_results": {"notes": ["The undoped crystal's own electrons and holes change the coefficient by 10 μV/K or more up to 10¹⁸ per cm³ at 600 K and up to 10¹⁹ at 900 K, and the second set's often at heavier doping and lower temperature too. Those values hang on the gap, and on giving electrons and holes the same relaxation time. r²SCAN usually makes a gap too narrow. HSE06 gives these bands a gap of 1.53 eV.", "The bands have a gap of 0.85 eV, against a gap of 0.85 eV without spin–orbit coupling.", "Within 0.3 eV of their top, the valence bands have maxima at the zone-boundary point k = (0, 1, 0) (one valley) and at the zone-boundary point k = (0, 1, 0.5) (one valley, shared by 2 bands, 0.28 eV lower). Here k is in the reciprocal axes of the conventional cell. Valleys with a barrier of under 15 meV between them count as one.", "The undoped values hang on the gap, and the coefficient above all on the assumption that electrons and holes have the same relaxation time. At 300 K the gap is too wide for the sums to give them.", "The values without an axis are for grains of all orientations side by side. It can conduct under 5% as well along a and along b as it does at best, so the coefficient there is of little use, and a few carriers of the other sign can set it.", "The remaining notes are on the crystal's structure and ground state.", "At its size, the gap in r²SCAN+rVV10 is typically 20 to 40% too narrow, by our tests, and can be under half the real one."]}, "run_times": {"this_property": ["r²SCAN single point, 2 runs (10 atoms): 6 s (36 k-points) and 15 s (160 k-points) on 4 vCPUs (AMD EPYC).", "r²SCAN single point with band energies (10 atoms, 96 k-points, bands at 98 k-points): 11 s on 16 vCPUs (AMD EPYC).", "r²SCAN single point with band energies, 2 runs (10 atoms, 96 k-points): 17 s (bands at 36 k-points) and 18 s (bands at 24 k-points) on 4 vCPUs (AMD EPYC).", "r²SCAN+SOC single point with band energies, 3 runs (10 atoms, 80 k-points): from 26 s (bands at 36 k-points) to 55 s (bands at 253 k-points) on 16 vCPUs, summing to 2.0 min.", "BoltzTraP2, band interpolation and Boltzmann transport (10 atoms, 8 bands, 410 irreducible k-points): 4 s on 4 vCPUs (AMD EPYC).", "BoltzTraP2, band interpolation and search for valleys (10 atoms, 8 bands, 410 irreducible k-points): 3 s on 4 vCPUs (AMD EPYC).", "Together these used 40 vCPU-minutes."]}}